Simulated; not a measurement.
{"formula": "Sr2Ti2O5", "space_group": "C2/m", "property": "magnetic ground state among collinear orders", "method": {"name": "r²SCAN+U (U = 1.4 eV on Ti)", "program": "dft", "known_error": "On oxides and halides with a U in our tests, it told rightly whether a magnet has a net moment or is an antiferromagnet in 158 of 184, missed measured ordered moments by 0.3 μB on average, and gave an order to 10 of 11 that really have none. Its competing phases and elements may have used any of our builds. Put on one zero, their energies agreed within 0.13 meV per atom in nine of ten, but about one magnetic run in fifty ended in another state."}, "notes": ["The moments are spins alone, and a site's is that within a sphere whose radius is about 0.4 of its atom's shortest bond.", "A label such as Ti1 counts that element's sites, in the structure's order.", "A U can give moments to a compound with one d electron that really has none, as it does the metal SrVO₃, and VO₂, whose ions really pair.", "With a U, an order of the d orbitals can distort a crystal far more than it really does."], "caution": "Some of these results are doubtful; see the notes after them.", "values": {"magnetic_order": "antiferromagnetic", "kind_of_order_is_decided_in_this_method": true, "net_moment_μB_per_formula_unit": 0.0, "site_moments_μB": {"Ti1": [0.36, -0.36], "Ti2": [0.49, -0.49], "O2": [0.05, -0.05]}, "list_of_orders": [{"order": "the ground state's order (spins opposed in half of the Ti–Ti pairs at 3.81 Å, none at 3.92 Å and half at 3.95 Å)", "energy_meV_per_magnetic_atom": -18.2}, {"order": "spins opposed in half of the Ti–Ti pairs at 3.81 Å, half at 3.92 Å and half at 3.95 Å", "energy_meV_per_magnetic_atom": -13.8}, {"order": "spins opposed in half of the Ti–Ti pairs at 3.81 Å, all at 3.92 Å and half at 3.95 Å (0.3 μB on Ti)", "energy_meV_per_magnetic_atom": -2.3}, {"order": "parallel spins", "energy_meV_per_magnetic_atom": 0}]}, "structure": {"cell": {"a": 7.885, "b": 15.683, "c": 5.588, "beta": 134.86}, "sites": [["Sr", "8j", 0.2493, 0.1322, 0.4963], ["Ti", "4e", 0.25, 0.25, 0], ["Ti", "4i", 0.2539, 0, 0.0188], ["O", "2a", 0, 0, 0], ["O", "2d", 0, 0.5, 0.5], ["O", "4g", 0, 0.2407, 0], ["O", "4h", 0, 0.2598, 0.5], ["O", "8j", 0.2481, 0.1204, 0.9518]], "relaxed_in": "r²SCAN+U (U = 1.4 eV on Ti)", "starting_structure": "a calculated one from the Open Quantum Materials Database"}, "ground_state": {"method": "r²SCAN+U", "program": "dft", "energy_above_hull_meV_per_atom": 72}, "notes_on_the_results": {"notes": ["By their coarse meshes of k-points, the list's energies can be several meV off.", "In r²SCAN the crystal comes out ferromagnetic instead.", "The crystal's structure is within 0.1 Å of space group Imma.", "The crystal's relaxation began in space group Imma with 18 atoms in the primitive cell, and didn't keep that symmetry.", "The lowest calculated mixture of competing phases rests on the fitted energy of Ti, with which that metal's compounds are usually off by 0.1 eV for each of its atoms, and seldom by over 0.3. Alloys and other metal-rich compounds of Ti are left out in r²SCAN+U, and one of them might lower the mixture.", "Spins are parallel out to 3.81 Å, and opposed in all of the Ti2–Ti2 pairs at 3.86 Å and in none of the Ti1–Ti2 pairs at 3.92 Å. The pairs that O bridges at over 140° are Ti–O–Ti at 3.81 to 3.96 Å (162 to 180°), all parallel; and Ti–O–Ti at 3.86 Å (180°) and 3.94 Å (172°), all opposed.", "This is the lowest state found from 12 collinear starts. The list's distances and energies, per Ti, are from rougher runs with fewer k-points, on the structure relaxed from parallel spins. With the two compared states relaxed and with the full k-points, this state lies 34 meV per Ti below parallel spins. The list leaves out further states, from +1.6 up.", "The electrons with a U may settle in several states, and this is the lowest that a search found in this cell. The orbitals with a U have less symmetry than the starting structure, and the atoms were free to follow.", "The crystal comes out as a metal with its U, which suits insulators: a U favours moments, and an order of charges or orbitals that would open a gap can be missed."]}}